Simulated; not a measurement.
{"formula": "Na2CeMgTe4", "space_group": "P2/m", "property": "band gap", "method": {"name": "HSE06, without phonons or spin–orbit coupling, but for the values that name the coupling", "program": "dft", "known_error": "In our three tests on gaps that end in an empty f level, HSE06 without spin–orbit coupling lay 0 to 1.1 eV above the measured optical gap."}, "notes": ["HSE06's band edges were sought on its k-mesh, at points where the ground state's bands lie at or near their edges, and where its own levels pointed to a narrower gap. So a place that symmetry doesn't fix is usually taken from those bands, and is only rough.", "The change that spin–orbit coupling makes to the gap is from HSE06 made self-consistent with it.", "Coordinates of k are in the reciprocal axes of the conventional cell.", "The remaining notes are on the crystal's structure and ground state.", "r²SCAN leaves the 4f electron of trivalent Ce at the Fermi level, which can make an insulator a metal. A partly filled 4f shell has several states in r²SCAN, and a calculation can end in one that is up to 0.1 eV per atom above the lowest."], "caution": "The crystal's structure or ground state is in some doubt; see the notes after the results.", "structure": {"cell": {"a": 7.489, "b": 4.407, "c": 7.817, "beta": 109.04}, "sites": [["Na", "1a", 0, 0, 0], ["Na", "1e", 0.5, 0.5, 0], ["Ce", "1f", 0, 0.5, 0.5], ["Mg", "1g", 0.5, 0, 0.5], ["Te", "2m", 0.2495, 0, 0.7367], ["Te", "2n", 0.2648, 0.5, 0.2751]], "relaxed_in": "r²SCAN+rVV10", "starting_structure": "a calculated one from the Alexandria database"}, "values": {"band_gap_eV": 1.27, "gap_type": "indirect", "valence_top_at": "near k = (0.03, 0.07, −0.03)", "conduction_bottom_at": "zone-boundary point k = (0, 0.5, 0.5)", "least_direct_gap_eV": 1.31, "least_direct_gap_at": "zone-boundary point k = (0, 0.5, 0)", "band_gap_with_spin_orbit_eV": 0.98, "least_direct_gap_with_spin_orbit_eV": 1.15}, "ground_state": {"method": "r²SCAN+rVV10", "program": "dft", "energy_above_hull_meV_per_atom": 48, "band_gap_eV": 0.66, "band_gap_with_spin_orbit_eV": 0.48, "magnetic_order": "none"}, "notes_on_the_results": {"notes": ["The remaining notes are on the crystal's structure and ground state.", "Its Ce comes out tetravalent, with no moment, which is doubtful in a compound without N, O, F or Cl: in our tests Ce was trivalent in all 30 such compounds that had a gap and a measured structure, though most of their formulas ask for that. So the real crystal, if it exists, may have moments on Ce, and then a narrower gap or none, whatever the method's usual error."]}, "run_times": {"this_property": ["HSE06 single point with band energies, 2 runs (8 atoms): 75 s (16 k-points, bands at 1 k-point) and 2.5 min (54 k-points, bands at 9 k-points) on 16 vCPUs (Intel Xeon).", "HSE06+SOC single point with band energies (8 atoms, 16 k-points, bands at 1 k-point): 5.1 min on 16 vCPUs (Intel Xeon).", "Together these used 2.4 vCPU-hours."]}}